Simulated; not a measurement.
{"material": "β-Al₀.₅Ga₁.₅O₃/β-Al₁.₅Ga₀.₅O₃ on β-Al₁.₅Ga₀.₅O₃(010)", "family": "junctions of β-Ga₂O₃'s alloys", "design": {"substrate": "beta-Al1.5Ga0.5O3", "face": "010", "first": "beta-Al0.5Ga1.5O3", "second": "beta-Al1.5Ga0.5O3"}, "junction": "β-Al₀.₅Ga₁.₅O₃/β-Al₁.₅Ga₀.₅O₃ on β-Al₁.₅Ga₀.₅O₃(010)", "structure": "β-gallia", "substrate": "β-Al₁.₅Ga₀.₅O₃", "face": "(010)", "method": {"program": "dft", "version": "0.2.0 for most permittivities and relaxations of superlattices", "settings": "PAW at 520 eV. Each layer is relaxed in r²SCAN as a strained bulk crystal. Its band edges are those of a dielectric-dependent hybrid, which is PBE0 with its share of exact exchange set once to the inverse of the layer's electronic permittivity in r²SCAN. r²SCAN adds the shifts from a finer k-mesh and from spin–orbit coupling. The potentials at the atoms of an r²SCAN superlattice line up the two layers, whose middles are held while the interfaces relax, and the barriers are the mean of its two interfaces'."}, "check_against_measurements": {"summary": "The barrier for electrons was compared with 10 measured junctions of β-(Al,Ga)₂O₃ on β-Ga₂O₃ (Bhuiyan et al., 2020, 2021 and 2023; Wakabayashi et al., 2018), each a valence offset from photoemission plus measured gaps, with up to 52% Al, which was rounded to eighths. Its mean error was 0.07 eV in a value and 0.12 eV in a change between two junctions, but nine of the ten come from one laboratory and are uncertain by 0.15 to 0.2 eV, and four are on (100), which isn't offered here since its calculated value depends by up to 0.2 eV on where the alloy's cell is cut. The barrier for holes, on which the type of alignment rests, failed its check, and the face's effect, alloys with In or more Al, other substrates and the gaps are unchecked.", "properties": {"barrier for electrons": {"bar": "met", "least_change_taken_as_resolved": "0.2 eV"}}, "failed": {"barrier for holes": "an error in a change of 0.133 eV, against a bar of 0.06 and 0.125 for predicting no change"}}, "warnings": "An alloy is one small ordered cell, the interfaces are undoped, and the atoms don't vibrate. Whether a layer could be grown, or would relax its strain, separate or take another structure, is untested.", "definitions": "The barrier for electrons is the second layer's conduction edge less the first's, and that for holes is the first's valence edge less the second's. Of the four methods, the last is the result, and the only one that the check against measurements speaks of. The substrate only sets the lattice in the plane. Strain is positive under tension, against a lattice that in an alloy is interpolated linearly between calculated ones.", "barriers_from_the_first_layer_into_the_second_eV": {"r²SCAN": {"electrons": 0.996, "holes": -0.056}, "HSE06": {"electrons": 0.949, "holes": -0.011}, "dielectric-dependent hybrid": {"electrons": 1.085, "holes": 0.24}, "that hybrid with spin–orbit coupling": {"electrons": 1.085, "holes": 0.24}}, "calculated_alignment": "straddling (type I)", "layers": [{"material": "β-Al₀.₅Ga₁.₅O₃", "is_an_ordered_model_of_an_alloy": true, "strains_along_the_cell_vectors_in_the_plane_percent": [-1.63, -1.84], "principal_strains_in_the_plane_percent": [-1.91, -1.61], "strain_along_the_growth_percent": 0.7, "mean_bonds_A": {"Al–O": 1.927, "Ga–O": 1.974, "Ga–O in tetrahedra": 1.83}, "electronic_permittivity_r2scan": 3.53, "share_of_exact_exchange": 0.283, "orbitals_of_the_edges_r2scan": {"valence": {"O 2p": 0.984, "Ga 3d": 0.012}, "conduction": {"O 2s": 0.315, "O 2p": 0.047, "Al 3s": 0.073, "Ga 4s": 0.557, "Ga 4p": 0.006}}, "gap_eV": {"r²SCAN": 3.531, "HSE06": 4.668, "dielectric-dependent hybrid": 5.739, "that hybrid with spin–orbit coupling": 5.739}, "structure_before_relaxing_A": {"symbols": ["O", "O", "O", "O", "O", "O", "O", "O", "O", "O", "O", "O", "Al", "Al", "Ga", "Ga", "Ga", "Ga", "Ga", "Ga"], "cell": [[5.667, 0.0, 0.0], [-2.881247, 11.565508, 0.0], [0.0, 0.0, 3.039198]], "positions": [[0.147964, 1.908309, 0.0], [2.692065, 2.000833, 0.0], [0.027321, 5.736492, 0.0], [2.758433, 5.829016, 0.0], [0.093688, 9.564675, 0.0], [2.637789, 9.657199, 0.0], [4.199056, 0.046262, 1.519599], [1.534311, 3.781921, 1.519599], [4.078412, 3.874445, 1.519599], [-1.292659, 7.691063, 1.519599], [1.251442, 7.783587, 1.519599], [-1.413303, 11.519246, 1.519599], [2.907938, 3.932273, 0.0], [-0.122185, 7.633235, 0.0], [1.318439, 1.850481, 1.519599], [1.467315, 9.715027, 1.519599], [4.245953, 1.040896, 0.0], [-1.4602, 10.524612, 0.0], [-0.019576, 4.741858, 1.519599], [2.805329, 6.82365, 1.519599]]}, "structure_after_relaxing_A": {"symbols": ["O", "O", "O", "O", "O", "O", "O", "O", "O", "O", "O", "O", "Al", "Al", "Ga", "Ga", "Ga", "Ga", "Ga", "Ga"], "cell": [[5.667, 0.0, 0.0], [-2.881247, 11.565508, 0.0], [0.0, 0.0, 3.028068]], "positions": [[0.135063, 1.968952, 0.0], [2.699301, 2.062045, 0.0], [0.005188, 5.785217, 0.0], [2.780565, 5.780291, 0.0], [0.086452, 9.503463, 0.0], [2.65069, 9.596556, 0.0], [4.206557, 0.029079, 1.514034], [1.575718, 3.833776, 1.514034], [4.041783, 3.888498, 1.514034], [-1.25603, 7.677011, 1.514034], [1.210035, 7.731732, 1.514034], [-1.420804, 11.536429, 1.514034], [2.909142, 3.955986, 0.0], [-0.123388, 7.609522, 0.0], [1.324371, 1.88142, 1.514034], [1.461383, 9.684089, 1.514034], [4.238491, 1.055615, 0.0], [-1.452738, 10.509893, 0.0], [-0.028869, 4.75777, 1.514034], [2.814623, 6.807738, 1.514034]]}}, {"material": "β-Al₁.₅Ga₀.₅O₃", "is_an_ordered_model_of_an_alloy": true, "strains_along_the_cell_vectors_in_the_plane_percent": [0.0, 0.0], "principal_strains_in_the_plane_percent": [0.0, 0.0], "strain_along_the_growth_percent": -0.4, "mean_bonds_A": {"Al–O": 1.926, "Al–O in tetrahedra": 1.77, "Ga–O in tetrahedra": 1.836}, "electronic_permittivity_r2scan": 3.15, "share_of_exact_exchange": 0.317, "orbitals_of_the_edges_r2scan": {"valence": {"O 2p": 0.98, "Al 3p": 0.01}, "conduction": {"O 2s": 0.3, "O 2p": 0.087, "Al 3s": 0.254, "Al 3p": 0.016, "Ga 4s": 0.34}}, "gap_eV": {"r²SCAN": 4.471, "HSE06": 5.606, "dielectric-dependent hybrid": 7.064, "that hybrid with spin–orbit coupling": 7.064}, "structure_before_relaxing_A": {"symbols": ["O", "O", "O", "O", "O", "O", "O", "O", "O", "O", "O", "O", "Al", "Al", "Al", "Al", "Al", "Al", "Ga", "Ga"], "cell": [[5.667, 0.0, 0.0], [-2.881247, 11.565508, 0.0], [0.0, 0.0, 2.942]], "positions": [[0.147964, 1.908309, 0.0], [2.692065, 2.000833, 0.0], [0.027321, 5.736492, 0.0], [2.758433, 5.829016, 0.0], [0.093688, 9.564675, 0.0], [2.637789, 9.657199, 0.0], [4.199056, 0.046262, 1.471], [1.534311, 3.781921, 1.471], [4.078412, 3.874445, 1.471], [-1.292659, 7.691063, 1.471], [1.251442, 7.783587, 1.471], [-1.413303, 11.519246, 1.471], [2.907938, 3.932273, 0.0], [-0.122185, 7.633235, 0.0], [1.318439, 1.850481, 1.471], [1.467315, 9.715027, 1.471], [4.245953, 1.040896, 0.0], [-1.4602, 10.524612, 0.0], [-0.019576, 4.741858, 1.471], [2.805329, 6.82365, 1.471]]}, "structure_after_relaxing_A": {"symbols": ["O", "O", "O", "O", "O", "O", "O", "O", "O", "O", "O", "O", "Al", "Al", "Al", "Al", "Al", "Al", "Ga", "Ga"], "cell": [[5.667, 0.0, 0.0], [-2.881247, 11.565508, 0.0], [0.0, 0.0, 2.930241]], "positions": [[0.162667, 1.8272, 0.0], [2.708492, 1.967221, 0.0], [0.027198, 5.819328, -0.0], [2.758555, 5.74618, 0.0], [0.077261, 9.598287, -0.0], [2.623086, 9.738308, -0.0], [4.198749, 0.071037, 1.465121], [1.543709, 3.716749, 1.465121], [4.049428, 3.843397, 1.465121], [-1.263675, 7.722111, 1.465121], [1.242045, 7.848759, 1.465121], [-1.412996, 11.494471, 1.465121], [2.879989, 3.889404, 0.0], [-0.094235, 7.676104, -0.0], [1.337631, 1.789571, 1.465121], [1.448122, 9.775937, 1.465121], [4.25369, 1.042102, -0.0], [-1.467937, 10.523406, 0.0], [-0.022983, 4.72872, 1.465121], [2.808737, 6.836788, 1.465121]]}}], "superlattice": {"thicknesses_A": {"β-Al₀.₅Ga₁.₅O₃": 10.6, "β-Al₁.₅Ga₀.₅O₃": 10.3}, "atoms_held": [2, 5, 9, 12, 16, 19, 22, 25, 29, 32, 36, 39, 44, 47, 50, 53, 58, 61, 64, 67, 71, 74, 78, 81, 85, 88, 93, 96, 100, 103, 107, 110, 113, 116, 121, 124, 127, 130, 135, 138], "structure_before_relaxing_A": {"symbols": ["O", "O", "O", "O", "O", "O", "O", "O", "O", "O", "O", "O", "O", "O", "O", "O", "O", "O", "O", "O", "O", "O", "O", "O", "O", "O", "O", "O", "O", "O", "O", "O", "O", "O", "O", "O", "O", "O", "O", "O", "O", "O", "Al", "Al", "Al", "Al", "Al", "Al", "Al", "Ga", "Ga", "Ga", "Ga", "Ga", "Ga", "Ga", "Ga", "Ga", "Ga", "Ga", "Ga", "Ga", "Ga", "Ga", "Ga", "Ga", "Ga", "Ga", "Ga", "Ga", "O", "O", "O", "O", "O", "O", "O", "O", "O", "O", "O", "O", "O", "O", "O", "O", "O", "O", "O", "O", "O", "O", "O", "O", "O", "O", "O", "O", "O", "O", "O", "O", "O", "O", "O", "O", "O", "O", "O", "O", "O", "O", "Al", "Al", "Al", "Al", "Al", "Al", "Al", "Al", "Al", "Al", "Al", "Al", "Al", "Al", "Al", "Al", "Al", "Al", "Al", "Al", "Al", "Ga", "Ga", "Ga", "Ga", "Ga", "Ga", "Ga"], "cell": [[5.667, 0.0, 0.0], [-2.881247, 11.565508, 0.0], [0.0, 0.0, 20.854082]], "positions": [[0.135063, 1.968952, 0.0], [0.135063, 1.968952, 3.028068], [0.135063, 1.968952, 6.056136], [0.135063, 1.968952, 9.084204], [2.699301, 2.062045, 3.028068], [2.699301, 2.062045, 6.056136], [2.699301, 2.062045, 9.084204], [0.005188, 5.785217, 0.0], [0.005188, 5.785217, 3.028068], [0.005188, 5.785217, 6.056136], [0.005188, 5.785217, 9.084204], [2.780565, 5.780291, 3.028068], [2.780565, 5.780291, 6.056136], [2.780565, 5.780291, 9.084204], [0.086452, 9.503463, 0.0], [0.086452, 9.503463, 3.028068], [0.086452, 9.503463, 6.056136], [0.086452, 9.503463, 9.084204], [2.65069, 9.596556, 3.028068], [2.65069, 9.596556, 6.056136], [2.65069, 9.596556, 9.084204], [4.206557, 0.029079, 1.514034], [4.206557, 0.029079, 4.542102], [4.206557, 0.029079, 7.57017], [1.575718, 3.833776, 1.514034], [1.575718, 3.833776, 4.542102], [1.575718, 3.833776, 7.57017], [1.575718, 3.833776, 10.598238], [4.041783, 3.888498, 1.514034], [4.041783, 3.888498, 4.542102], [4.041783, 3.888498, 7.57017], [-1.25603, 7.677011, 1.514034], [-1.25603, 7.677011, 4.542102], [-1.25603, 7.677011, 7.57017], [-1.25603, 7.677011, 10.598238], [1.210035, 7.731732, 1.514034], [1.210035, 7.731732, 4.542102], [1.210035, 7.731732, 7.57017], [-1.420804, 11.536429, 1.514034], [-1.420804, 11.536429, 4.542102], [-1.420804, 11.536429, 7.57017], [-1.420804, 11.536429, 10.598238], [2.909142, 3.955986, 0.0], [2.909142, 3.955986, 3.028068], [2.909142, 3.955986, 6.056136], [2.909142, 3.955986, 9.084204], [-0.123388, 7.609522, 3.028068], [-0.123388, 7.609522, 6.056136], [-0.123388, 7.609522, 9.084204], [1.324371, 1.88142, 1.514034], [1.324371, 1.88142, 4.542102], [1.324371, 1.88142, 7.57017], [1.461383, 9.684089, 1.514034], [1.461383, 9.684089, 4.542102], [1.461383, 9.684089, 7.57017], [1.461383, 9.684089, 10.598238], [4.238491, 1.055615, 0.0], [4.238491, 1.055615, 3.028068], [4.238491, 1.055615, 6.056136], [4.238491, 1.055615, 9.084204], [-1.452738, 10.509893, 3.028068], [-1.452738, 10.509893, 6.056136], [-1.452738, 10.509893, 9.084204], [-0.028869, 4.75777, 1.514034], [-0.028869, 4.75777, 4.542102], [-0.028869, 4.75777, 7.57017], [2.814623, 6.807738, 1.514034], [2.814623, 6.807738, 4.542102], [2.814623, 6.807738, 7.57017], [2.814623, 6.807738, 10.598238], [0.162667, 1.8272, 12.063358], [0.162667, 1.8272, 14.993599], [0.162667, 1.8272, 17.92384], [2.708492, 1.967221, 12.063358], [2.708492, 1.967221, 14.993599], [2.708492, 1.967221, 17.92384], [2.708492, 1.967221, -0.0], [0.027198, 5.819328, 12.063358], [0.027198, 5.819328, 14.993599], [0.027198, 5.819328, 17.92384], [2.758555, 5.74618, 12.063358], [2.758555, 5.74618, 14.993599], [2.758555, 5.74618, 17.92384], [2.758555, 5.74618, -0.0], [0.077261, 9.598287, 12.063358], [0.077261, 9.598287, 14.993599], [0.077261, 9.598287, 17.92384], [2.623086, 9.738308, 12.063358], [2.623086, 9.738308, 14.993599], [2.623086, 9.738308, 17.92384], [2.623086, 9.738308, -0.0], [4.198749, 0.071037, 10.598238], [4.198749, 0.071037, 13.528479], [4.198749, 0.071037, 16.45872], [4.198749, 0.071037, 19.388961], [1.543709, 3.716749, 13.528479], [1.543709, 3.716749, 16.45872], [1.543709, 3.716749, 19.388961], [4.049428, 3.843397, 10.598238], [4.049428, 3.843397, 13.528479], [4.049428, 3.843397, 16.45872], [4.049428, 3.843397, 19.388961], [-1.263675, 7.722111, 13.528479], [-1.263675, 7.722111, 16.45872], [-1.263675, 7.722111, 19.388961], [1.242045, 7.848759, 10.598238], [1.242045, 7.848759, 13.528479], [1.242045, 7.848759, 16.45872], [1.242045, 7.848759, 19.388961], [-1.412996, 11.494471, 13.528479], [-1.412996, 11.494471, 16.45872], [-1.412996, 11.494471, 19.388961], [2.879989, 3.889404, 12.063358], [2.879989, 3.889404, 14.993599], [2.879989, 3.889404, 17.92384], [-0.094235, 7.676104, 12.063358], [-0.094235, 7.676104, 14.993599], [-0.094235, 7.676104, 17.92384], [-0.094235, 7.676104, -0.0], [1.337631, 1.789571, 10.598238], [1.337631, 1.789571, 13.528479], [1.337631, 1.789571, 16.45872], [1.337631, 1.789571, 19.388961], [1.448122, 9.775937, 13.528479], [1.448122, 9.775937, 16.45872], [1.448122, 9.775937, 19.388961], [4.25369, 1.042102, 12.063358], [4.25369, 1.042102, 14.993599], [4.25369, 1.042102, 17.92384], [-1.467937, 10.523406, 12.063358], [-1.467937, 10.523406, 14.993599], [-1.467937, 10.523406, 17.92384], [-1.467937, 10.523406, -0.0], [-0.022983, 4.72872, 10.598238], [-0.022983, 4.72872, 13.528479], [-0.022983, 4.72872, 16.45872], [-0.022983, 4.72872, 19.388961], [2.808737, 6.836788, 13.528479], [2.808737, 6.836788, 16.45872], [2.808737, 6.836788, 19.388961]]}, "structure_after_relaxing_A": {"symbols": ["O", "O", "O", "O", "O", "O", "O", "O", "O", "O", "O", "O", "O", "O", "O", "O", "O", "O", "O", "O", "O", "O", "O", "O", "O", "O", "O", "O", "O", "O", "O", "O", "O", "O", "O", "O", "O", "O", "O", "O", "O", "O", "Al", "Al", "Al", "Al", "Al", "Al", "Al", "Ga", "Ga", "Ga", "Ga", "Ga", "Ga", "Ga", "Ga", "Ga", "Ga", "Ga", "Ga", "Ga", "Ga", "Ga", "Ga", "Ga", "Ga", "Ga", "Ga", "Ga", "O", "O", "O", "O", "O", "O", "O", "O", "O", "O", "O", "O", "O", "O", "O", "O", "O", "O", "O", "O", "O", "O", "O", "O", "O", "O", "O", "O", "O", "O", "O", "O", "O", "O", "O", "O", "O", "O", "O", "O", "O", "O", "Al", "Al", "Al", "Al", "Al", "Al", "Al", "Al", "Al", "Al", "Al", "Al", "Al", "Al", "Al", "Al", "Al", "Al", "Al", "Al", "Al", "Ga", "Ga", "Ga", "Ga", "Ga", "Ga", "Ga"], "cell": [[5.667, 0.0, 0.0], [-2.881247, 11.565508, 0.0], [0.0, 0.0, 20.854082]], "positions": [[0.167475, 1.922208, -0.042742], [0.142976, 1.956405, 3.020129], [0.135063, 1.968952, 6.056136], [0.181044, 1.926184, 9.143937], [2.692302, 2.053145, 3.027414], [2.699301, 2.062045, 6.056136], [2.681259, 2.036637, 9.12085], [0.014956, 5.807468, 0.033703], [0.007715, 5.794994, 3.032022], [0.005188, 5.785217, 6.056136], [0.010782, 5.792289, 9.071527], [2.777297, 5.774908, 3.031748], [2.780565, 5.780291, 6.056136], [2.769439, 5.763085, 9.068416], [0.05878, 9.568178, -0.018365], [0.091304, 9.511883, 3.032598], [0.086452, 9.503463, 6.056136], [0.0926, 9.525668, 9.073617], [2.65065, 9.605049, 3.023747], [2.65069, 9.596556, 6.056136], [2.655718, 9.629213, 9.084601], [4.199988, 0.047722, 1.523429], [4.206557, 0.029079, 4.542102], [4.2154, 0.047275, 7.578712], [1.568993, 3.812853, 1.519233], [1.575718, 3.833776, 4.542102], [1.570824, 3.822633, 7.574255], [1.552366, 3.751226, 10.588116], [4.044892, 3.868916, 1.527986], [4.041783, 3.888498, 4.542102], [4.043809, 3.869826, 7.56967], [-1.260725, 7.69962, 1.52934], [-1.25603, 7.677011, 4.542102], [-1.257449, 7.677751, 7.563584], [-1.261679, 7.700956, 10.560524], [1.218612, 7.764123, 1.505837], [1.210035, 7.731732, 4.542102], [1.212499, 7.739357, 7.570748], [-1.427557, 11.487418, 1.462831], [-1.420804, 11.536429, 4.542102], [-1.413934, 11.538516, 7.565375], [-1.413733, 11.54253, 10.628553], [2.890678, 3.928756, 0.03247], [2.902309, 3.945485, 3.031732], [2.909142, 3.955986, 6.056136], [2.895179, 3.930546, 9.071963], [-0.122236, 7.625768, 3.035984], [-0.123388, 7.609522, 6.056136], [-0.116146, 7.628603, 9.065786], [1.319898, 1.842977, 1.498763], [1.324371, 1.88142, 4.542102], [1.316995, 1.871918, 7.583346], [1.477016, 9.714586, 1.49346], [1.461383, 9.684089, 4.542102], [1.464036, 9.700979, 7.573054], [1.474801, 9.735679, 10.601955], [4.247135, 1.049084, -0.005162], [4.237769, 1.061612, 3.036235], [4.238491, 1.055615, 6.056136], [4.251388, 1.072399, 9.097696], [-1.44931, 10.516552, 3.017135], [-1.452738, 10.509893, 6.056136], [-1.443423, 10.539398, 9.097833], [-0.030082, 4.753868, 1.529619], [-0.028869, 4.75777, 4.542102], [-0.032818, 4.755363, 7.565428], [2.815257, 6.8151, 1.531134], [2.814623, 6.807738, 4.542102], [2.812997, 6.810188, 7.566015], [2.8152, 6.814805, 10.561419], [0.165779, 1.857935, 12.066686], [0.162667, 1.8272, 14.993599], [0.162467, 1.833901, 17.919642], [2.714675, 1.989869, 12.053452], [2.708492, 1.967221, 14.993599], [2.711805, 1.974542, 17.929352], [2.682182, 2.029119, -0.0184], [0.017623, 5.80417, 12.046927], [0.027198, 5.819328, 14.993599], [0.024338, 5.814448, 17.928426], [2.762865, 5.752627, 12.049581], [2.758555, 5.74618, 14.993599], [2.760452, 5.755557, 17.928917], [2.767055, 5.766433, 0.033393], [0.058116, 9.575275, 12.096291], [0.077261, 9.598287, 14.993599], [0.071963, 9.58897, 17.924316], [2.664273, 9.70993, 12.120128], [2.623086, 9.738308, 14.993599], [2.629764, 9.724556, 17.915766], [2.651031, 9.704798, -0.04403], [4.204064, 0.076218, 10.626873], [4.202087, 0.073877, 13.524195], [4.198749, 0.071037, 16.45872], [4.193011, 0.024397, 19.338096], [1.546693, 3.723466, 13.529982], [1.543709, 3.716749, 16.45872], [1.55001, 3.746231, 19.380214], [4.042573, 3.868656, 10.560586], [4.048667, 3.845178, 13.521627], [4.049428, 3.843397, 16.45872], [4.044077, 3.866172, 19.405296], [-1.261526, 7.703361, 13.526427], [-1.263675, 7.722111, 16.45872], [-1.260594, 7.702283, 19.403688], [1.221534, 7.770348, 10.582561], [1.238705, 7.840074, 13.529869], [1.242045, 7.848759, 16.45872], [1.236671, 7.831934, 19.394518], [-1.405709, 11.511756, 13.536459], [-1.412996, 11.494471, 16.45872], [-1.415186, 11.512073, 19.396107], [2.886962, 3.90897, 12.04649], [2.879989, 3.889404, 14.993599], [2.88166, 3.906313, 17.931638], [-0.107708, 7.652616, 12.050374], [-0.094235, 7.676104, 14.993599], [-0.100226, 7.665302, 17.928471], [-0.111614, 7.651301, 0.031878], [1.350075, 1.841526, 10.607905], [1.339505, 1.805354, 13.533656], [1.337631, 1.789571, 16.45872], [1.350396, 1.819535, 19.36817], [1.44395, 9.766638, 13.542018], [1.448122, 9.775937, 16.45872], [1.443614, 9.741196, 19.371522], [4.260512, 1.068757, 12.074847], [4.25369, 1.042102, 14.993599], [4.255292, 1.048251, 17.914207], [-1.453699, 10.53791, 12.077066], [-1.467937, 10.523406, 14.993599], [-1.468387, 10.526647, 17.929], [-1.458683, 10.516886, -0.007113], [-0.02284, 4.734831, 10.562231], [-0.023332, 4.731249, 13.523409], [-0.022983, 4.72872, 16.45872], [-0.022922, 4.736023, 19.406994], [2.805125, 6.833737, 13.523003], [2.808737, 6.836788, 16.45872], [2.80704, 6.83392, 19.40521]]}}, "run_times": ["r²SCAN relaxation of a strained layer in the DFT code, 2 runs (20 atoms): 22 to 43 s each on 16 vCPUs (AMD EPYC, Intel Xeon).", "r²SCAN bands and permittivity of a strained layer in the DFT code, 2 runs (20 atoms): 67 to 74 s each on 16 vCPUs (AMD EPYC).", "r²SCAN, HSE06, dielectric-dependent hybrid and spin–orbit levels of a strained layer in the DFT code, 2 runs (20 atoms): 55 to 122 s each on 16 vCPUs (AMD EPYC).", "r²SCAN relaxation of the superlattice (140 atoms): 78 s on 16 vCPUs (AMD EPYC)."]}